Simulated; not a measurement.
{"material": "amorphous Si₀.₆Ca₀.₄O₁.₁₆N₀.₂₉ on SiGe", "family": "amorphous insulators on silicon, germanium and other cubic channels", "design": {"channel": "SiGe", "host": "Si", "guest": "Ca", "share": 0.4, "nitrogen": 0.2}, "what": "one periodic stack of amorphous Si₀.₆Ca₀.₄O₁.₁₆N₀.₂₉ and SiGe(001), with two interfaces", "formula": "Ca22Ge44N18O77Si77", "method": "A stack is periodic, with two abrupt interfaces on SiGe(001), and has no native oxide, interlayer, hydrogen or fixed charge. The insulator has just enough extra anions to take the electrons of the faces' cut bonds. The channel is an unstrained, ordered cell of eight atoms, and not a random alloy. The insulator was melted and quenched between the faces by the learned potential PET-MAD, with every mass set to 25 u, under restraints that keep the channel whole, its back bonds free of anions, the anions apart and the film unpolarised. Then r²SCAN relaxed it for up to about eight steps at one k-point, with the channel's inner planes held, and lined up the two sides by the potentials at their atoms. The insulator's edges are medians over 6 cells of the glass alone, which PET-MAD quenched and r²SCAN relaxed. They are from PBE0 with 1/ε∞ of exact exchange, in one snapshot of PET-MAD's zero-point and 300 K vibrations. The channel's edges are HSE06's at r²SCAN's lattice, with the valence edge raised as spin–orbit coupling raises r²SCAN's. The code is our DFT code, but for the channel's lattice and spin–orbit shift and the glass's ε∞, which are VASP's.", "check_against_measurements": {"summary": "This method failed its check, against internal photoemission from one group on 12 channels and photoemission from seven groups on silicon. Between channels, a change in the insulator's conduction edge over the channel's valence edge was 0.68 eV off (root mean square), where 0.5 was allowed and predicting no change gives 0.70. A change of insulator was 0.69 eV off for electrons, against 0.64, and 0.87 for holes, against 0.92. Without silica, both were about twice as far off as predicting no change. Against internal photoemission, the conduction edges of insulators other than silica lay 0.5 eV too low on silicon, on average, and 0.5 eV too high on germanium. Barriers for holes were 0.7 eV too high on average, and Al₂O₃'s and HfO₂'s on silicon 0.9 to 2.3 eV too high. Nine of the alloy channels weren't compared, SiGe among them. The channel's gap, which the barrier for electrons subtracts, is unchecked, as are the density, the permittivity and the bonds.", "properties": {}}, "caveats": ["The potential feels no long-range field, and it sets where the ions near the interface end up, and so the interface's dipole. Melting eight pairs again in r²SCAN moved their mean barriers by up to 0.7 eV, and the standard errors leave that out.", "A stack has a gap if r²SCAN gives it over 0.3 eV at its one k-point. The others are averaged in, and the mean is unsound if they are the majority.", "By our own rule, a cell is partly crystallised if its cations' strongest Bragg peak is over half a perfect crystal's. Glassy ones have 0.15 to 0.4 of it, and some lie between.", "The hybrid's gaps of these glasses can miss those of real films by about 2 eV either way. Silica's is 9.9 eV against a measured 8.9 (Afanas'ev and Stesmans, 2000)."], "this_stack": {"electron_barrier_ev": 1.437, "hole_barrier_ev": 4.079, "r2scan_gap_at_one_k_point_ev": 1.02}, "mean_of_all_stacks": {"electron_barrier_ev": null, "hole_barrier_ev": null, "percent_with_a_gap": 30.0}, "partly_crystallised": false, "strongest_bragg_peak_of_the_cations": 0.223, "mean_atom_of_the_channel_faces": {"bonds_to_insulator_anions": 2.062, "bonds_to_insulator_cations": 0.062, "bonds_along_the_face": 0.0, "share_with_under_four_bonds": 0.0}, "largest_force_left_ev_angstrom": 0.139, "quench_ps": 13.8, "structure_from_learned_potential": {"lattice_angstrom": [[11.106, 0.0, 0.0], [0.0, 11.106, 0.0], [0.0, 0.0, 33.543]], "sites_fractional": [["Si", 0.0528, 0.063, 0.4255], ["Ge", 0.2558, 0.2431, 0.3989], ["Si", 0.9715, 0.4459, 0.4151], ["Ge", 0.2539, 0.753, 0.4185], ["Si", 0.5334, 0.0494, 0.4176], ["Ge", 0.7496, 0.2402, 0.4032], ["Si", 0.4693, 0.4424, 0.4107], ["Ge", 0.7439, 0.7576, 0.4263], ["Si", 0.1133, 0.3721, 0.3676], ["Ge", 0.3952, 0.1145, 0.3661], ["Si", 0.1211, 0.8911, 0.3813], ["Ge", 0.3749, 0.6132, 0.3761], ["Si", 0.6195, 0.372, 0.3664], ["Ge", 0.8985, 0.1152, 0.3734], ["Si", 0.6176, 0.8795, 0.3799], ["Ge", 0.8707, 0.6173, 0.3813], ["Si", 0.0003, 0.2446, 0.3284], ["Ge", 0.2454, 0.9953, 0.3322], ["Si", 0.0013, 0.7501, 0.3378], ["Ge", 0.2436, 0.5027, 0.3308], ["Si", 0.5037, 0.2485, 0.3267], ["Ge", 0.7493, 0.9943, 0.3346], ["Si", 0.5026, 0.7488, 0.3353], ["Ge", 0.7496, 0.5068, 0.3318], ["Si", 0.1223, 0.125, 0.2897], ["Ge", 0.3778, 0.375, 0.2897], ["Si", 0.1223, 0.625, 0.2897], ["Ge", 0.3778, 0.875, 0.2897], ["Si", 0.6223, 0.125, 0.2897], ["Ge", 0.8778, 0.375, 0.2897], ["Si", 0.6223, 0.625, 0.2897], ["Ge", 0.8778, 0.875, 0.2897], ["Si", 0.0027, 0.0, 0.2483], ["Ge", 0.2472, 0.25, 0.2483], ["Si", 0.0027, 0.5, 0.2483], ["Ge", 0.2472, 0.75, 0.2483], ["Si", 0.5027, 0.0, 0.2483], ["Ge", 0.7472, 0.25, 0.2483], ["Si", 0.5027, 0.5, 0.2483], ["Ge", 0.7472, 0.75, 0.2483], ["Si", 0.1223, 0.375, 0.2069], ["Ge", 0.3778, 0.125, 0.2069], ["Si", 0.1223, 0.875, 0.2069], ["Ge", 0.3778, 0.625, 0.2069], ["Si", 0.6223, 0.375, 0.2069], ["Ge", 0.8778, 0.125, 0.2069], ["Si", 0.6223, 0.875, 0.2069], ["Ge", 0.8778, 0.625, 0.2069], ["Si", 0.0027, 0.25, 0.1655], ["Ge", 0.2472, 0.0, 0.1655], ["Si", 0.0027, 0.75, 0.1655], ["Ge", 0.2472, 0.5, 0.1655], ["Si", 0.5027, 0.25, 0.1655], ["Ge", 0.7472, 0.0, 0.1655], ["Si", 0.5027, 0.75, 0.1655], ["Ge", 0.7472, 0.5, 0.1655], ["Si", 0.1223, 0.125, 0.1242], ["Ge", 0.3778, 0.375, 0.1242], ["Si", 0.1223, 0.625, 0.1242], ["Ge", 0.3778, 0.875, 0.1242], ["Si", 0.6223, 0.125, 0.1242], ["Ge", 0.8778, 0.375, 0.1242], ["Si", 0.6223, 0.625, 0.1242], ["Ge", 0.8778, 0.875, 0.1242], ["Si", 0.0061, 0.9989, 0.0805], ["Ge", 0.2481, 0.2479, 0.0821], ["Si", 0.0065, 0.5011, 0.0821], ["Ge", 0.2426, 0.7528, 0.0835], ["Si", 0.5087, 0.0006, 0.0821], ["Ge", 0.7492, 0.2466, 0.0806], ["Si", 0.5153, 0.4944, 0.0835], ["Ge", 0.7455, 0.7466, 0.0836], ["Si", 0.1292, 0.3786, 0.0399], ["Ge", 0.3944, 0.1383, 0.0408], ["Si", 0.1105, 0.8594, 0.037], ["Ge", 0.3985, 0.6419, 0.0504], ["Si", 0.6126, 0.3582, 0.0382], ["Ge", 0.8919, 0.1325, 0.0378], ["Si", 0.6291, 0.8725, 0.041], ["Ge", 0.8764, 0.6256, 0.0429], ["Si", 0.9921, 0.2856, 0.9937], ["Ge", 0.2574, 0.9955, 0.0066], ["Si", 0.9684, 0.7455, 0.9916], ["Ge", 0.2929, 0.5005, 0.0123], ["Si", 0.4414, 0.2839, 0.9851], ["Ge", 0.7929, 0.9623, 0.0032], ["Si", 0.4736, 0.781, 0.0018], ["Ge", 0.7596, 0.4815, 0.0036], ["O", 0.2449, 0.6009, 0.9742], ["Ca", 0.8719, 0.7378, 0.7704], ["O", 0.7975, 0.503, 0.6271], ["Si", 0.6645, 0.001, 0.7947], ["N", 0.0059, 0.6219, 0.9584], ["Si", 0.2774, 0.663, 0.7269], ["N", 0.3946, 0.1136, 0.7424], ["O", 0.3972, 0.9973, 0.8758], ["O", 0.8633, 0.8242, 0.4505], ["O", 0.2823, 0.5104, 0.4862], ["O", 0.2589, 0.5348, 0.7475], ["Si", 0.0574, 0.6099, 0.6842], ["O", 0.6301, 0.1354, 0.5749], ["Ca", 0.7988, 0.2743, 0.569], ["N", 0.9234, 0.3913, 0.5222], ["Ca", 0.5828, 0.5326, 0.739], ["N", 0.4422, 0.0338, 0.4578], ["Si", 0.8482, 0.3346, 0.4853], ["O", 0.1358, 0.9018, 0.8841], ["Ca", 0.572, 0.5473, 0.6018], ["O", 0.3748, 0.3335, 0.4263], ["Si", 0.1649, 0.4384, 0.624], ["Ca", 0.0212, 0.2592, 0.8059], ["Ca", 0.5525, 0.2836, 0.4751], ["Si", 0.5268, 0.2418, 0.5691], ["O", 0.4931, 0.7291, 0.9582], ["O", 0.1374, 0.3896, 0.8385], ["Si", 0.9264, 0.5579, 0.6118], ["Ca", 0.9175, 0.7518, 0.5083], ["Si", 0.1481, 0.5889, 0.9394], ["Ca", 0.4552, 0.1903, 0.8869], ["O", 0.1867, 0.689, 0.6881], ["N", 0.4369, 0.2571, 0.8148], ["N", 0.0359, 0.4554, 0.5949], ["O", 0.5253, 0.2456, 0.9479], ["O", 0.0603, 0.4755, 0.4525], ["O", 0.2198, 0.8777, 0.5836], ["Ca", 0.6973, 0.0379, 0.5156], ["O", 0.3862, 0.3247, 0.6789], ["O", 0.5722, 0.6583, 0.5433], ["N", 0.891, 0.3853, 0.9726], ["Ca", 0.1862, 0.3573, 0.7222], ["Si", 0.1844, 0.9386, 0.5435], ["O", 0.2576, 0.7667, 0.7602], ["O", 0.0484, 0.8962, 0.5264], ["O", 0.743, 0.6405, 0.8624], ["Si", 0.4899, 0.2043, 0.7722], ["O", 0.6361, 0.7441, 0.7036], ["O", 0.422, 0.4293, 0.9891], ["O", 0.4278, 0.2363, 0.6059], ["Ca", 0.6384, 0.704, 0.9156], ["O", 0.1749, 0.7013, 0.8349], ["O", 0.1651, 0.4646, 0.9143], ["O", 0.5974, 0.3696, 0.5709], ["Si", 0.4102, 0.9079, 0.4819], ["N", 0.7922, 0.1237, 0.8992], ["O", 0.0785, 0.5872, 0.5194], ["O", 0.9121, 0.5077, 0.8949], ["Ca", 0.4537, 0.6063, 0.4881], ["O", 0.9684, 0.7386, 0.8771], ["Si", 0.7008, 0.0252, 0.9195], ["Si", 0.8981, 0.4783, 0.735], ["N", 0.6175, 0.4163, 0.6733], ["O", 0.5568, 0.9356, 0.8189], ["O", 0.523, 0.8695, 0.511], ["O", 0.9908, 0.1028, 0.8538], ["O", 0.6999, 0.9025, 0.7588], ["O", 0.8868, 0.0865, 0.5409], ["Si", 0.8459, 0.1323, 0.8513], ["O", 0.699, 0.0387, 0.9667], ["O", 0.4746, 0.7281, 0.6389], ["Si", 0.8856, 0.6232, 0.8638], ["Ca", 0.7393, 0.449, 0.8242], ["Si", 0.1538, 0.5612, 0.477], ["O", 0.6524, 0.7087, 0.4715], ["Si", 0.0018, 0.0399, 0.5181], ["O", 0.1366, 0.0845, 0.5366], ["O", 0.0646, 0.2129, 0.9567], ["N", 0.2405, 0.235, 0.8958], ["O", 0.1131, 0.4751, 0.67], ["Ca", 0.9923, 0.0073, 0.9215], ["O", 0.2066, 0.2953, 0.6323], ["O", 0.7454, 0.8394, 0.5324], ["O", 0.0311, 0.8474, 0.7723], ["O", 0.1882, 0.6999, 0.9104], ["O", 0.271, 0.5259, 0.6111], ["O", 0.8613, 0.4038, 0.6946], ["O", 0.4598, 0.771, 0.869], ["Si", 0.2486, 0.0792, 0.7544], ["Si", 0.5, 0.769, 0.6834], ["N", 0.6184, 0.9237, 0.8989], ["O", 0.3397, 0.0996, 0.6628], ["O", 0.2966, 0.2542, 0.9743], ["Si", 0.2076, 0.1915, 0.943], ["O", 0.901, 0.6055, 0.566], ["O", 0.3539, 0.4416, 0.8624], ["O", 0.2185, 0.0423, 0.9516], ["Ca", 0.6996, 0.3315, 0.9246], ["O", 0.1492, 0.6911, 0.4541], ["Ca", 0.2896, 0.1576, 0.4931], ["O", 0.2324, 0.9833, 0.7932], ["O", 0.5549, 0.162, 0.6835], ["O", 0.8292, 0.2645, 0.8315], ["Si", 0.8925, 0.5201, 0.9438], ["O", 0.7579, 0.9529, 0.6829], ["O", 0.1683, 0.1956, 0.7612], ["O", 0.5144, 0.5038, 0.8063], ["O", 0.5427, 0.4721, 0.451], ["O", 0.7395, 0.255, 0.5009], ["N", 0.8949, 0.8678, 0.9713], ["O", 0.7813, 0.0287, 0.8215], ["O", 0.5833, 0.3673, 0.8678], ["N", 0.7433, 0.5493, 0.9526], ["Ca", 0.2754, 0.7255, 0.6203], ["Si", 0.6312, 0.7657, 0.5172], ["Si", 0.5302, 0.3092, 0.6923], ["Si", 0.3373, 0.2355, 0.6425], ["O", 0.1941, 0.9732, 0.7245], ["Si", 0.4442, 0.0639, 0.6964], ["Si", 0.51, 0.9084, 0.8644], ["O", 0.367, 0.8827, 0.9912], ["O", 0.2913, 0.9385, 0.5101], ["O", 0.3747, 0.7874, 0.4558], ["O", 0.9894, 0.6529, 0.6425], ["Si", 0.2202, 0.3794, 0.8776], ["N", 0.1682, 0.1569, 0.4349], ["O", 0.5282, 0.3195, 0.7413], ["O", 0.9867, 0.0493, 0.4699], ["Ca", 0.3697, 0.6449, 0.8298], ["Si", 0.1135, 0.7632, 0.8728], ["Ca", 0.6995, 0.086, 0.639], ["Si", 0.1641, 0.8816, 0.7631], ["O", 0.7859, 0.2648, 0.6364], ["O", 0.6144, 0.123, 0.7741], ["Si", 0.6633, 0.8928, 0.7109], ["O", 0.4525, 0.2209, 0.5282], ["O", 0.4177, 0.6791, 0.7125], ["N", 0.646, 0.144, 0.4318], ["Si", 0.9953, 0.4979, 0.5465], ["N", 0.5097, 0.9232, 0.6957], ["O", 0.9989, 0.3964, 0.7579], ["O", 0.7728, 0.5117, 0.7585], ["Ca", 0.101, 0.5494, 0.7958], ["Si", 0.4744, 0.3915, 0.8355], ["N", 0.9737, 0.6099, 0.7247], ["Ca", 0.206, 0.0613, 0.8536], ["O", 0.9212, 0.5866, 0.8189], ["Si", 0.7624, 0.3892, 0.6595], ["Ca", 0.3353, 0.8453, 0.9245], ["N", 0.8607, 0.3489, 0.436]]}, "structure_after_r2scan": {"lattice_angstrom": [[11.106, 0.0, 0.0], [0.0, 11.106, 0.0], [0.0, 0.0, 33.543]], "sites_fractional": [["Si", 0.046, 0.0634, 0.4234], ["Ge", 0.2477, 0.2445, 0.3985], ["Si", 0.9693, 0.449, 0.414], ["Ge", 0.2407, 0.7493, 0.4161], ["Si", 0.5298, 0.0449, 0.4155], ["Ge", 0.7439, 0.242, 0.4009], ["Si", 0.4625, 0.4417, 0.4118], ["Ge", 0.7377, 0.7659, 0.4252], ["Si", 0.1086, 0.3726, 0.3668], ["Ge", 0.3903, 0.1194, 0.3664], ["Si", 0.1188, 0.8927, 0.3805], ["Ge", 0.3674, 0.6113, 0.3764], ["Si", 0.6128, 0.3748, 0.3668], ["Ge", 0.8943, 0.1181, 0.3724], ["Si", 0.6122, 0.8776, 0.378], ["Ge", 0.8704, 0.6231, 0.3825], ["Si", 0.9986, 0.2439, 0.3274], ["Ge", 0.245, 0.9957, 0.3316], ["Si", 0.0003, 0.7516, 0.337], ["Ge", 0.242, 0.4999, 0.33], ["Si", 0.5023, 0.2487, 0.3263], ["Ge", 0.7475, 0.9935, 0.3336], ["Si", 0.4983, 0.7455, 0.3345], ["Ge", 0.7482, 0.5071, 0.3326], ["Si", 0.1223, 0.125, 0.2897], ["Ge", 0.3778, 0.375, 0.2897], ["Si", 0.1223, 0.625, 0.2897], ["Ge", 0.3778, 0.875, 0.2897], ["Si", 0.6223, 0.125, 0.2897], ["Ge", 0.8778, 0.375, 0.2897], ["Si", 0.6223, 0.625, 0.2897], ["Ge", 0.8778, 0.875, 0.2897], ["Si", 0.0027, 0.0, 0.2483], ["Ge", 0.2472, 0.25, 0.2483], ["Si", 0.0027, 0.5, 0.2483], ["Ge", 0.2472, 0.75, 0.2483], ["Si", 0.5027, 0.0, 0.2483], ["Ge", 0.7472, 0.25, 0.2483], ["Si", 0.5027, 0.5, 0.2483], ["Ge", 0.7472, 0.75, 0.2483], ["Si", 0.1223, 0.375, 0.2069], ["Ge", 0.3778, 0.125, 0.2069], ["Si", 0.1223, 0.875, 0.2069], ["Ge", 0.3778, 0.625, 0.2069], ["Si", 0.6223, 0.375, 0.2069], ["Ge", 0.8778, 0.125, 0.2069], ["Si", 0.6223, 0.875, 0.2069], ["Ge", 0.8778, 0.625, 0.2069], ["Si", 0.0027, 0.25, 0.1655], ["Ge", 0.2472, 0.0, 0.1655], ["Si", 0.0027, 0.75, 0.1655], ["Ge", 0.2472, 0.5, 0.1655], ["Si", 0.5027, 0.25, 0.1655], ["Ge", 0.7472, 0.0, 0.1655], ["Si", 0.5027, 0.75, 0.1655], ["Ge", 0.7472, 0.5, 0.1655], ["Si", 0.1223, 0.125, 0.1242], ["Ge", 0.3778, 0.375, 0.1242], ["Si", 0.1223, 0.625, 0.1242], ["Ge", 0.3778, 0.875, 0.1242], ["Si", 0.6223, 0.125, 0.1242], ["Ge", 0.8778, 0.375, 0.1242], ["Si", 0.6223, 0.625, 0.1242], ["Ge", 0.8778, 0.875, 0.1242], ["Si", 0.0023, 0.0002, 0.0803], ["Ge", 0.2452, 0.2505, 0.0821], ["Si", 0.0036, 0.5027, 0.0824], ["Ge", 0.239, 0.7559, 0.0835], ["Si", 0.5043, 0.0044, 0.0818], ["Ge", 0.7458, 0.2493, 0.0809], ["Si", 0.512, 0.4963, 0.0834], ["Ge", 0.7422, 0.7493, 0.0842], ["Si", 0.1222, 0.3786, 0.0393], ["Ge", 0.386, 0.1381, 0.0397], ["Si", 0.102, 0.8574, 0.0362], ["Ge", 0.3906, 0.6405, 0.05], ["Si", 0.6056, 0.3557, 0.0379], ["Ge", 0.8842, 0.1321, 0.0375], ["Si", 0.6217, 0.8725, 0.0413], ["Ge", 0.8709, 0.6259, 0.0433], ["Si", 0.9819, 0.2852, 0.9941], ["Ge", 0.247, 0.9954, 0.0071], ["Si", 0.9558, 0.7462, 0.9914], ["Ge", 0.2824, 0.502, 0.0114], ["Si", 0.428, 0.2802, 0.9858], ["Ge", 0.782, 0.963, 0.003], ["Si", 0.4646, 0.7816, 0.0024], ["Ge", 0.7509, 0.4823, 0.005], ["O", 0.2368, 0.6011, 0.9722], ["Ca", 0.8454, 0.7317, 0.7684], ["O", 0.7768, 0.5051, 0.6278], ["Si", 0.6426, 0.0025, 0.7934], ["N", 0.9943, 0.6228, 0.958], ["Si", 0.2549, 0.658, 0.7246], ["N", 0.3674, 0.1106, 0.7408], ["O", 0.375, 0.9966, 0.8734], ["O", 0.8308, 0.865, 0.452], ["O", 0.2705, 0.5296, 0.4884], ["O", 0.2344, 0.529, 0.7443], ["Si", 0.036, 0.6077, 0.6824], ["O", 0.605, 0.1398, 0.5753], ["Ca", 0.774, 0.2623, 0.5645], ["N", 0.9034, 0.3953, 0.5212], ["Ca", 0.559, 0.5262, 0.7382], ["N", 0.4506, 0.027, 0.4587], ["Si", 0.8364, 0.34, 0.4825], ["O", 0.1141, 0.904, 0.8833], ["Ca", 0.5674, 0.5476, 0.5997], ["O", 0.366, 0.3339, 0.4266], ["Si", 0.1403, 0.4352, 0.6224], ["Ca", 0.0003, 0.2631, 0.8061], ["Ca", 0.5414, 0.2702, 0.4735], ["Si", 0.5046, 0.2443, 0.5678], ["O", 0.4844, 0.7306, 0.9585], ["O", 0.1204, 0.3929, 0.8376], ["Si", 0.9042, 0.5586, 0.6108], ["Ca", 0.9002, 0.7572, 0.5055], ["Si", 0.1354, 0.5906, 0.9388], ["Ca", 0.4376, 0.1875, 0.8867], ["O", 0.1667, 0.6846, 0.6855], ["N", 0.413, 0.2534, 0.8138], ["N", 0.0129, 0.4573, 0.5935], ["O", 0.5089, 0.2428, 0.9472], ["O", 0.0574, 0.4754, 0.4522], ["O", 0.2139, 0.8695, 0.5792], ["Ca", 0.7425, 0.0265, 0.487], ["O", 0.3625, 0.3218, 0.677], ["O", 0.5815, 0.6507, 0.5429], ["N", 0.8809, 0.3856, 0.9732], ["Ca", 0.1588, 0.3519, 0.7206], ["Si", 0.1774, 0.9334, 0.5398], ["O", 0.2307, 0.7611, 0.7577], ["O", 0.0386, 0.8968, 0.5235], ["O", 0.7263, 0.642, 0.8637], ["Si", 0.4631, 0.2016, 0.7706], ["O", 0.6142, 0.7449, 0.7034], ["O", 0.4105, 0.4265, 0.9897], ["O", 0.4031, 0.2352, 0.6042], ["Ca", 0.6382, 0.7166, 0.9191], ["O", 0.1596, 0.7033, 0.8343], ["O", 0.149, 0.4662, 0.9134], ["O", 0.5773, 0.3711, 0.5701], ["Si", 0.4022, 0.8999, 0.4792], ["N", 0.7693, 0.1327, 0.8984], ["O", 0.0562, 0.5939, 0.5183], ["O", 0.8961, 0.5068, 0.895], ["Ca", 0.4496, 0.6088, 0.4877], ["O", 0.9528, 0.7359, 0.8766], ["Si", 0.6802, 0.0341, 0.92], ["Si", 0.8766, 0.4767, 0.7336], ["N", 0.5975, 0.4108, 0.6731], ["O", 0.5392, 0.9326, 0.8182], ["O", 0.4949, 0.8365, 0.5103], ["O", 0.9673, 0.1055, 0.8533], ["O", 0.6787, 0.9056, 0.7573], ["O", 0.8818, 0.0889, 0.5382], ["Si", 0.8227, 0.1373, 0.8506], ["O", 0.6868, 0.0416, 0.9671], ["O", 0.4556, 0.7226, 0.6386], ["Si", 0.8687, 0.6212, 0.8638], ["Ca", 0.7177, 0.4505, 0.8239], ["Si", 0.1401, 0.5704, 0.4772], ["O", 0.6544, 0.7065, 0.4707], ["Si", 0.9986, 0.0432, 0.5168], ["O", 0.1334, 0.0815, 0.5355], ["O", 0.0506, 0.2102, 0.9567], ["N", 0.2211, 0.2341, 0.8951], ["O", 0.0878, 0.4716, 0.6684], ["Ca", 0.9733, 0.0113, 0.9211], ["O", 0.1802, 0.2918, 0.6311], ["O", 0.7321, 0.85, 0.5294], ["O", 0.0061, 0.8391, 0.7722], ["O", 0.1743, 0.7025, 0.9096], ["O", 0.2485, 0.5203, 0.6104], ["O", 0.8394, 0.3982, 0.6942], ["O", 0.4454, 0.7724, 0.8701], ["Si", 0.2222, 0.0742, 0.7532], ["Si", 0.4779, 0.7663, 0.6829], ["N", 0.5946, 0.9346, 0.8995], ["O", 0.3142, 0.0975, 0.661], ["O", 0.2815, 0.2558, 0.9735], ["Si", 0.1936, 0.1906, 0.9428], ["O", 0.8785, 0.6089, 0.5653], ["O", 0.3367, 0.4382, 0.8623], ["O", 0.2085, 0.0418, 0.9515], ["Ca", 0.679, 0.338, 0.9262], ["O", 0.1306, 0.6983, 0.453], ["Ca", 0.2838, 0.1499, 0.4905], ["O", 0.2077, 0.9771, 0.7919], ["O", 0.5304, 0.1581, 0.6822], ["O", 0.8084, 0.2684, 0.83], ["Si", 0.8807, 0.5195, 0.9442], ["O", 0.7309, 0.9543, 0.6808], ["O", 0.1433, 0.1911, 0.7612], ["O", 0.4946, 0.4998, 0.8057], ["O", 0.5351, 0.4656, 0.4528], ["O", 0.7318, 0.2516, 0.4959], ["N", 0.877, 0.8643, 0.97], ["O", 0.7574, 0.0342, 0.8207], ["O", 0.564, 0.3621, 0.8664], ["N", 0.7328, 0.5508, 0.9537], ["Ca", 0.261, 0.7179, 0.6168], ["Si", 0.6245, 0.7641, 0.5164], ["Si", 0.5063, 0.3053, 0.6905], ["Si", 0.3125, 0.2337, 0.6404], ["O", 0.1648, 0.9692, 0.7235], ["Si", 0.4182, 0.0617, 0.6946], ["Si", 0.4908, 0.9104, 0.8639], ["O", 0.3593, 0.8842, 0.9918], ["O", 0.2794, 0.9353, 0.505], ["O", 0.3641, 0.7862, 0.4506], ["O", 0.9677, 0.6537, 0.6413], ["Si", 0.2014, 0.3786, 0.8772], ["N", 0.1618, 0.155, 0.434], ["O", 0.5005, 0.3164, 0.7397], ["O", 0.9773, 0.0552, 0.4685], ["Ca", 0.3542, 0.6397, 0.8345], ["Si", 0.097, 0.7646, 0.8723], ["Ca", 0.678, 0.0851, 0.635], ["Si", 0.1381, 0.8758, 0.7619], ["O", 0.7665, 0.265, 0.6338], ["O", 0.5881, 0.1214, 0.7723], ["Si", 0.6387, 0.8949, 0.7096], ["O", 0.4304, 0.23, 0.5266], ["O", 0.3967, 0.6754, 0.7121], ["N", 0.6465, 0.1371, 0.429], ["Si", 0.9733, 0.5027, 0.5451], ["N", 0.4838, 0.9206, 0.6949], ["O", 0.9772, 0.3963, 0.7572], ["O", 0.7518, 0.5138, 0.7572], ["Ca", 0.082, 0.5535, 0.7944], ["Si", 0.4543, 0.3864, 0.8344], ["N", 0.953, 0.6072, 0.723], ["Ca", 0.185, 0.0611, 0.8521], ["O", 0.9003, 0.5839, 0.8186], ["Si", 0.7421, 0.3859, 0.6583], ["Ca", 0.3249, 0.845, 0.9256], ["N", 0.8559, 0.3528, 0.4336]]}, "definitions": "The barrier for holes is the channel's valence edge less the insulator's, and that for electrons is the insulator's conduction edge less the channel's. By our own rule, the glass's valence edge passes over one filled level for every 20 anions, which in oxides usually puts it 0.2 to 0.7 eV under the highest, and with nitrogen can put it further. Its conduction edge passes over up to as many empty levels that are spread over fewer than ten atoms.", "notes_on_the_results": {"why_null": "Most of this design's stacks have no gap, so charge can cross their interfaces and pin the line-up. The mean barriers are left null, as are those of each stack with no gap."}, "run_times": ["r²SCAN and HSE06 on the channel's crystal in our DFT code (8 atoms): 40 s on 16 vCPUs (AMD EPYC).", "melt, quench and vibrations of the glass with PET-MAD, 6 runs (118 atoms): 1,782 to 1,885 s each on 4 vCPUs (AMD EPYC).", "r²SCAN relaxation of the glass in our DFT code, 6 runs (118 atoms): 143 to 249 s each on 16 vCPUs (AMD EPYC, Intel Xeon).", "levels of the glass in our DFT code, once with HSE06 and twice with dielectric-dependent PBE0, 6 runs (118 atoms): 214 to 504 s each on 16 vCPUs (AMD EPYC, Intel Xeon).", "melt and quench of the insulator on the channel with PET-MAD, 10 runs (238 atoms): 566 to 3,839 s each on 16 vCPUs (AMD EPYC, Intel Xeon).", "r²SCAN relaxation of the stack in our DFT code, 10 runs (238 atoms): 177 to 350 s each on 16 vCPUs (AMD EPYC, Intel Xeon)."]}